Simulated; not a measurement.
{"formula": "FeTiO4", "space_group": "I-4m2", "property": "relaxed structure and formation energy", "method": {"name": "r²SCAN+U (U = 2.5 eV on Fe and 1.4 eV on Ti)", "program": "dft", "known_error": "On oxides and halides with a U in our tests, it missed measured formation enthalpies by 0.03 eV per atom and volumes by 1% on average. Its competing phases and elements may have used any of our builds. Put on one zero, their energies agreed within 0.13 meV per atom in nine of ten, but about one magnetic run in fifty ended in another state."}, "notes": ["A learned potential took the relaxation's first steps, and DFT finished it. No distortion of lower symmetry was looked for, except any that an order of spins or orbitals brings, so the crystal may be unstable against one.", "The hull is built from a list of measured and predicted phases of these elements, in the same method. Most of those were relaxed by a learned potential and then loosely by DFT, which in a few left the potential's cell as it was.", "The energies of the metals with a U, and of O₂, F₂ and Cl₂, each have a shift that is fitted to measured formation enthalpies.", "The states at the Fermi level are averaged over about 0.1 eV.", "A label such as O1 counts that element's sites, in the structure's order.", "The formation energy is relative to Fe's fitted energy, Ti's fitted energy and O₂'s fitted energy.", "The relaxed crystal is itself among the listed phases, one from the Materials Project.", "r²SCAN+U can choose the wrong magnetic order, or give one to a crystal that really has none."], "caution": "Some of these results are doubtful; see the notes after them.", "values": {"formation_energy_eV_per_atom": -2.229, "energy_above_hull_meV_per_atom": 131, "band_gap_eV": 0.0, "states_at_fermi_level_per_eV_per_atom": 0.06, "unenhanced_sommerfeld_coefficient_mJ_per_K2_per_mol_of_atoms": 0.14, "density_g_per_cm3": 4.14, "volume_Å3_per_atom": 11.21, "magnetic_order": "ferromagnetic", "kind_of_order_is_decided_in_this_method": false, "net_moment_μB_per_formula_unit": 4.0, "dimensions_of_bonding": 3, "is_polar": false, "nearest_neighbours_Å": {"Fe–O": 1.92, "Ti–O": 1.94}, "neighbours": {"Fe": "6 O (2 at 1.92 and 4 at 1.93 Å) [FeO₆ octahedron, angles 79 to 101°]", "Ti": "6 O (4 at 1.94 and 2 at 1.98 Å)", "O1": "1 Fe at 1.92 Å and 2 Ti at 1.94 Å", "O2": "2 Fe at 1.93 Å and 1 Ti at 1.98 Å"}, "shortest_distances_of_other_pairs_Å": {"Fe–Ti": 3.01, "Fe–Fe": 3.79, "Ti–Ti": 3.79}, "lowest_mixture_of_other_formulas": [{"formula": "TiO2", "space_group": "I4_1/amd", "share_of_atoms": 0.5, "formation_energy_eV_per_atom": -3.301, "structure_is_from": "the Materials Project"}, {"formula": "Fe2O3", "space_group": "R-3c", "share_of_atoms": 0.417, "formation_energy_eV_per_atom": -1.703, "structure_is_from": "the Materials Project"}, {"formula": "O2", "share_of_atoms": 0.083}], "energy_above_that_mixture_meV_per_atom": 131}, "structure": {"cell": {"a": 3.788, "c": 9.371}, "sites": [["Fe", "2a", 0, 0, 0], ["Ti", "2c", 0, 0.5, 0.25], ["O", "4e", 0, 0, 0.2049], ["O", "4f", 0, 0.5, 0.0392]], "relaxed_in": "r²SCAN+U (U = 2.5 eV on Fe and 1.4 eV on Ti)", "before_relaxation": {"source": "a calculated one from the Alexandria database", "space_group": "I-4m2", "cell": {"a": 3.812, "c": 9.639}, "sites": [["Fe", "2a", 0, 0, 0], ["Ti", "2c", 0, 0.5, 0.25], ["O", "4e", 0, 0, 0.2047], ["O", "4f", 0, 0.5, 0.0434]]}}, "notes_on_the_results": {"notes": ["Through its 6 O, Fe shares edges with 4 Ti, and corners with 4 Fe (Fe–O–Fe 158°). Through its 6 O, Ti shares edges with 4 Fe, and corners with 4 Ti (Ti–O–Ti 155°).", "The TiO₂ in the mixture lies 8 meV per atom below its usual form, which is in space group P4_2/mnm (COD 9001681).", "Another structure of this formula, one from the Materials Project in space group C222_1, is level with the crystal, and has nearly the same volume.", "The magnetic order is undecided, since the lowest states are too close to rank with confidence.", "A distortion to a lower symmetry shifts atoms by up to 0.06 Å, which is averaged out in the structure that is given. Before that averaging, half of Fe has 6 O at 1.92 to 1.99 Å and half has 6 O at 1.87 to 1.93 Å.", "Occupations of the d shells' natural orbitals, out of 1 for each spin, with U = 2.5 eV on Fe and 1.4 eV on Ti: Fe, majority 0.99 × 3, 0.91, 0.84 and minority 0.32, 0.28, 0.16, 0.13, 0.12; Ti, majority 0.30, 0.28, 0.18, 0.17 × 2 and minority 0.29, 0.27, 0.17, 0.16, 0.15.", "The electrons with a U may settle in several states, and this is the lowest that a search found in this cell.", "Its electrons could fill whole bands, but these overlap the next by at least 1.66 eV.", "The crystal comes out as a metal with its U, which suits insulators: a U favours moments, and an order of charges or orbitals that would open a gap can be missed."]}, "run_times": {"relaxation_and_ground_state": ["The learned potential PET-OMat, first guess at the structure, which DFT may not use (6 atoms): 13 s on 4 vCPUs (AMD EPYC).", "r²SCAN+U single point, 18 runs: from 6 s (6 atoms, 147 k-points, spin-polarised) to 44 s (12 atoms, 288 k-points, spin-polarised) on 4 vCPUs (AMD EPYC), summing to 6.0 min.", "r²SCAN+U single point, 6 runs (spin-polarised): from 15 s (12 atoms, 648 k-points) to 53 s (24 atoms, 400 k-points) on 16 vCPUs (AMD EPYC), summing to 3.0 min.", "r²SCAN+U search for the lowest filling of the orbitals, 2 runs (spin-polarised, light settings): 6 s (6 atoms, 32 k-points) and 27 s (24 atoms, 10 k-points) on 4 vCPUs (AMD EPYC).", "r²SCAN+U relaxation, 6 runs (spin-polarised): from 13 s (6 atoms, 576 k-points, 7 steps) to 2.9 min (24 atoms, 400 k-points, 5 steps) on 16 vCPUs (AMD EPYC), summing to 7.1 min.", "r²SCAN+U single point with band energies, 3 runs (12 atoms, 768 k-points, spin-polarised): from 34 s (bands at 15 k-points) to 76 s (bands at 482 k-points) on 16 vCPUs (AMD EPYC), summing to 2.5 min.", "Together these used 3.8 vCPU-hours."]}}